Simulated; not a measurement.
{"formula": "BiSeI", "space_group": "Pnma", "property": "relaxed structure and ground state", "method": {"name": "rVV10", "program": "VASP 6.6.1", "in_general": "The crystal is relaxed with density functional theory in VASP, a plane-wave PAW code, using rVV10, a nonlocal van der Waals functional, with spin. DFT starts from a learned potential's guess (PET-MAD or PET-OMat) where that lies near the starting structure, and from the starting structure too where the guess goes far. A few collinear magnetic orders are tried wherever a moment survives, and the relaxation keeps the starting symmetry unless such an order lowers it. All this is at 0 K, for perfectly ordered crystals, without zero-point energy, spin–orbit coupling or a Hubbard U. VASP gives the energies, forces and stresses, and our own optimiser moves the atoms and the cell, with the stress corrected for the finite cutoff.", "caveats": ["Spin–orbit coupling, which is left out, may narrow or close this gap. In our tests on 266 insulators with bismuth, pooled over methods from PBE and r²SCAN to hybrids and G₀W₀, it took 0.45 eV off the gap in the median, and up to 1.7."]}, "values": {"volume_Å3_per_atom": 34.26, "density_g_per_cm3": 6.7, "formation_energy_eV_per_atom": -0.409, "band_gap_eV": 1.31, "least_direct_gap_eV": 1.33, "magnetic_order": "none"}, "structure": {"cell": {"a": 8.844, "b": 4.295, "c": 10.822}, "sites": [["Bi", "4c", 0.1294, 0.25, 0.128], ["Se", "4c", 0.3281, 0.25, 0.4495], ["I", "4c", 0.0141, 0.25, 0.6715]], "relaxed_in": "rVV10", "starting_structure": "a measured one from the Crystallography Open Database", "before_relaxation": {"space_group": "Pnma", "cell": {"a": 8.697, "b": 4.221, "c": 10.574}, "sites": [["Bi", "4c", 0.1285, 0.25, 0.1275], ["Se", "4c", 0.3306, 0.25, 0.4485], ["I", "4c", 0.0149, 0.25, 0.6718]]}}, "measured": ["Measured at an unlisted temperature: a = 8.697 Å, b = 4.221 Å and c = 10.574 Å (Braun and DiSalvo, Acta Crystallographica C, 2000; COD 2010577). The relaxed volume is 5.9% larger. In the measured cell, the relaxed fractional coordinates put every atom within 0.03 Å of its measured place."], "notes_on_the_results": {"notes": ["Relaxed BiSeI: space group Pnma, 12 atoms in the primitive cell, 34.26 Å³ per atom, 6.70 g/cm³", "Neighbours: Bi has 3 Se (1 at 2.79 and 2 at 2.91 Å) and 4 I (2 at 3.31 and 2 at 3.84 Å) [1 more Se at 3.90 Å]. Se has 3 Bi (1 at 2.79 and 2 at 2.91 Å). I has 4 Bi (2 at 3.31 and 2 at 3.84 Å, the nearest two 81° apart).", "The strongest bonds, judged by their lengths, form chains, and the shortest contact between those is Se–I at 3.67 Å.", "Formation energy: −0.409 eV per atom, from rhombohedral Bi (space group R-3m), trigonal Se (space group P3_121) and solid I₂ (space group Cmce).", "Magnetism: no moments survive from a start with parallel spins.", "Band gap (rVV10): 1.31 eV, indirect, from a point near k = (0.42, 0, 0.05) to a point near k = (0.32, 0, 0.4). At their nearest, the two edges' k-points lie 0.21 Å⁻¹ apart. The least direct gap is 1.33 eV, at a point near k = (0.3, 0, 0.37). Spin–orbit coupling, which is left out, may narrow or close this gap. In our tests on 266 insulators with bismuth, pooled over methods from PBE and r²SCAN to hybrids and G₀W₀, it took 0.45 eV off the gap in the median, and up to 1.7. Here k is in the reciprocal axes of the conventional cell."]}, "run_times": {"this_calculation": ["VASP, rVV10 single point (12 atoms, 12 k-points, spin-polarised, light settings): 88 s on 16 vCPUs (AMD EPYC).", "The learned potential PET-OMat, finite-difference Hessian to precondition DFT's relaxation, 2 runs (12 atoms): 8 s each on 4 vCPUs (AMD EPYC).", "VASP, rVV10 relaxation, 2 runs (12 atoms): 5.6 min (60 k-points, 3 steps) and 6.5 min (12 k-points, 6 steps) on 16 vCPUs (AMD EPYC).", "VASP, rVV10 single point with band energies (12 atoms, 36 k-points, bands at 168 k-points): 6.8 min on 16 vCPUs (Intel Xeon).", "Together these used 5.4 vCPU-hours."]}}